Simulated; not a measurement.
{"property": "binding energies and charge levels of a defect pair", "host": "cuprite Cu₂O", "formula": "Cu2O", "space_group": "Pn-3m", "defect": "Na on a site of Cu next to a vacancy of O", "symbol": "Na_Cu–v_O", "method": "The defects' values and the gaps are calculated by DFT, and not measured. The main ones are the hybrid HSE06's, with r²SCAN's beside them where those were obtained. The program is the DFT code, a plane-wave PAW code, at 420 eV, with one mean-value k-point in each supercell. In every functional the cell is held at r²SCAN's lattice, and the host's sites and the distances between them are r²SCAN's. At each charge r²SCAN relaxed many starts in the small cell (sites, bonds made or broken, spins and random moves), and the best of those in the main cell. HSE06 then relaxed the best few at the charges that might be stable, with further starts where a carrier might settle on one atom. Charged cells have Kumagai and Oba's correction (Phys. Rev. B 89, 195205), by our own code, with the static permittivity. Band edges are the perfect crystal's in the same functional, a hybrid's from a coarse mesh plus r²SCAN's change to a fine one, and they aren't shifted to the measured gap. As a check of the size, r²SCAN's lowest structures were relaxed again in the large cell. There is no spin–orbit coupling, dispersion term or vibrational energy. Each run's spin is collinear and fixed. Open shells with no net spin were tried only on dangling bonds in a covalent crystal, or where some moments had turned over by themselves. Holes on separate anions were mostly tried only with parallel spins, so their net spin is undecided.", "known_error": "Against 60 measured levels of pairs, most of them in Si and none a deep one in an oxide, this method's HSE06 missed by 0.09 eV on average and by at most 0.42, so close levels or spins may be in the wrong order, and 14 of the 60 came out metastable or at or beyond a band's edge. Against 18 measured binding energies HSE06 missed by 0.21 eV on average and by at most 0.74, nearly always binding too strongly. Other functionals' values weren't checked against measurements. Levels in wide-gap oxides and nitrides are probably less sure, since they move with the share of exact exchange. The large cell moved about 95% of r²SCAN's levels and bindings by 0.09 eV or less, though it tends to move a layered host's further. Searching 61 defects again, with three times the random moves, found a lower state in HSE06 for 5 of them, by 0.2 to 0.5 eV, and at 7 of 183 stable charges.", "definitions": "The two parts are nearest neighbours of their kinds of site, and an interstitial lies beside its partner or on an atom beside it. A binding energy is the separate parts' energy less the pair's, so it's positive where they attract. At a fixed charge the parts share it in the cheapest way that their counted states allow, which may leave a hole (h⁺) or an electron (e⁻) to the crystal. At a given Fermi level each has its own stable charge, and electrons come and go at that level. A neutral defect is the lowest of its neutral state and its charged ones with their carriers given to the crystal, at the band's edge or self-trapped. Each charge has the lowest sites, shape and spin that were found for it, so a level may join states on unlike sites. Levels are thermodynamic. Stable charges, structures and unlabelled values are HSE06's. A level at or just beyond an edge is of a localised state, and may lie inside the real gap, above all where HSE06's is too narrow. Another functional's values are for the same charges, from its own valence band, and may lie outside its own gap. They're left out where no such state was obtained in it, or its lowest isn't counted. A state isn't counted if a carrier has over 30% of its weight spread on the far half of the atoms, so shallow, hydrogen-like levels are missing, and such a donor or acceptor shows as charged across the gap. Nor is one in which the host breaks down at an extreme charge, by joining its anions with more holes than the parts bring or by further atoms leaving their sites, though most that have a milder charge's shape do count, as do most pairs with v_O at +2. Such states weren't searched in full. A state's energy is its cell's less the perfect cell's, with its electrons exchanged at the valence band's top and no reservoir for its atoms. Its nearest atoms are in Å from its middle. An atom's moment is the spin in its share of the cell, which can be a neighbour's dangling bond's. A small v is a vacancy.", "notes_with_values_in_HSE06_unless_they_name_another_method": [], "band_gap_eV": {"HSE06": 2.03, "r2SCAN": 0.79}, "binding_energies": {"at_fixed_charge": [{"reaction": "Na_Cu(0) + v_O(0) → Na_Cu–v_O(0)", "binding_eV": {"HSE06": -0.34, "r2SCAN": -0.37, "r2SCAN_in_the_large_cell": -0.41}}], "by_fermi_level_in_HSE06": [{"fermi_level": "the valence band's top", "reaction": "Na_Cu(0) + v_O(0) → Na_Cu–v_O(0)", "binding_eV": {"HSE06": -0.34}}, {"fermi_level": "mid-gap", "reaction": "Na_Cu(0) + v_O(0) → Na_Cu–v_O(0)", "binding_eV": {"HSE06": -0.34}}, {"fermi_level": "the conduction band's bottom", "reaction": "Na_Cu(0) + v_O(0) → Na_Cu–v_O(0)", "binding_eV": {"HSE06": -0.34}}], "between_neutral_defects_in_HSE06": {"binding_eV": {"HSE06": -0.34}, "with_their_carriers_in_the_crystal": []}}, "stable_charges_in_HSE06": [0], "charge_transition_levels": [], "parts_alone": {"Na_Cu": {"stable_charges_in_HSE06": [0], "charge_transition_levels": []}, "v_O": {"stable_charges_in_HSE06": [0], "charge_transition_levels": []}}, "states": [{"method": "HSE06", "charge": 1, "stable_for_fermi_levels_eV": null, "net_spin_μB": 3, "structure": "One O lies between the sites, with 5 Cu at 1.93 to 2.48 Å and 1 Na at 2.23 Å. One Na lies on a 2-fold site of Cu, with 2 O at 2.14 to 2.23 Å. A 4-fold site of O is empty, 2.07 Å from the O and 3.47 Å from the Na. A 4-fold site of O is empty, 1.69 Å from the O and 1.69 Å from the Na. The two empty sites are 3.68 Å apart. Those two atoms are 2.23 Å apart. Of the host's other atoms, these have drawn together: Cu–Cu from 3.00 to 2.42 Å, Cu–Cu from 3.00 to 2.51 Å, Cu–Cu from 3.00 to 2.50 Å, Cu–Cu from 3.00 to 2.47 Å and Cu–Cu from 3.00 to 2.46 Å. Its largest moments, in μB, are 0.43 on Cu, 0.42 on Cu, 0.35 on O and 0.25 on Cu.", "energy_eV": {"HSE06": 5705.847}, "of_which_Kumagai_Oba_correction_eV": 0.05}, {"method": "HSE06", "charge": 0, "stable_for_fermi_levels_eV": [0.0, 2.03], "net_spin_μB": 0, "structure": "One Na lies on a 2-fold site of Cu, with 1 O at 2.15 Å. A 4-fold site of O is empty, 1.62 Å from the Na. Of the host's other atoms, these have drawn together: Cu–Cu from 3.00 to 2.42 Å, Cu–Cu from 3.00 to 2.41 Å and Cu–Cu from 3.00 to 2.41 Å.", "energy_eV": {"HSE06": 5703.823}, "of_which_Kumagai_Oba_correction_eV": 0, "nearest_atoms": ["Na 0.46 0.47 0.46", "Cu -1.54 0.15 -1.54", "Cu 0.17 -1.55 -1.54", "Cu -1.54 -1.55 0.17", "O 1.69 1.74 1.69"]}], "search": {"charges_tried": [-2, -1, 0, 1, 2], "r2SCAN_relaxations_in_the_small_cell": 248, "r2SCAN_relaxations_in_the_main_cell": 23, "HSE06_relaxations": 5}, "host_crystal": {"lattice": "relaxed in r²SCAN", "primitive_cell_Å": ["4.2457 0.0000 0.0000", "0.0000 4.2457 0.0000", "0.0000 0.0000 4.2457"], "atoms_Å": ["Cu 0.0000 0.0000 0.0000", "Cu 0.0000 2.1228 2.1228", "Cu 2.1228 2.1228 0.0000", "Cu 2.1228 0.0000 2.1228", "O 1.0614 1.0614 1.0614", "O 3.1842 3.1842 3.1842"], "static_permittivity_in_r2SCAN_xx_yy_zz": [9.2, 9.2, 9.2], "supercells": {"small": {"atoms": 72, "nearest_image_Å": 10.4}, "main": {"atoms": 120, "nearest_image_Å": 12.7, "matrix": [[-2, 1, 2], [2, -2, 1], [2, 1, 2]], "k_point": [0.23, -0.23, 0.25]}, "large": {"atoms": 240, "nearest_image_Å": 15.9}}}, "run_times": ["search of many r²SCAN relaxations, four at a time, in the small cell, 9 runs (71 to 72 atoms): 629 to 1,639 s each on 16 vCPUs (AMD EPYC, Intel Xeon).", "r²SCAN relaxation, in the main cell, 24 runs: 57 to 223 s each on 8 vCPUs (AMD EPYC).", "HSE06 band edges, in the primitive cell (6 atoms): 10 s on 32 vCPUs (AMD EPYC).", "r²SCAN band edges, in the primitive cell, 2 runs (6 atoms): 4 to 7 s each on 32 vCPUs (AMD EPYC).", "HSE06 relaxation, in the main cell, 6 runs: 5 to 44 s each on one H100.", "r²SCAN relaxation, in the large cell, 2 runs: 5 to 6 s each on one H100."]}